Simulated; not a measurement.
{"formula": "Ca2Ta2O7", "space_group": "C2/m", "property": "point defect", "of": {"defect": "F on O's site", "site": ["O", "8j", 0.2265, 0.1588, 0.2055]}, "method": {"name": "r²SCAN supercell at one k-point, searched from several starting structures in PBEsol, corrected for its size, and set against HSE06's band edges", "program": "VASP 6.6.1, with our DFT code for the band edges and the permittivity, and pydefect 0.10.1 for the correction"}, "notes": ["Charges from +1 to −1 were calculated, in a supercell of 66 atoms whose images lie 9.7 Å apart. There, at one mean-value k-point, away from Γ, VASP relaxed twelve defect structures with PBEsol, and then, with r²SCAN, the best at each charge that the defect held. A relaxation stops, often at its first step in the second functional, once it is predicted to gain under 4 meV more in the first or 8 meV in the second, and that gain is counted. One that runs out of steps may have up to 50 meV left. The size correction (after Kumagai and Oba) uses a static permittivity of 6.7 to 14.2 by axis. Of three sites it is on the one that is lowest at a charge of +1, by 0.13 and 0.38 eV in PBEsol. Its other charges were started only there, and on another site its levels may differ.", "The remaining notes are on the crystal's structure and ground state.", "In a wide-gap oxide of Ti, V, Nb, Ta, Mo or W, the gap in r²SCAN is typically 0 to 15% below the measured edge of absorption, by our tests."], "caution": "Some of these results are doubtful; see the notes after them.", "structure": {"cell": {"a": 6.709, "b": 9.698, "c": 5.514, "beta": 100.68}, "sites": [["Ca", "4g", 0, 0.3122, 0], ["Ta", "4i", 0.255, 0, 0.3906], ["O", "2c", 0, 0, 0.5], ["O", "4i", 0.4345, 0, 0.707], ["O", "8j", 0.2265, 0.1588, 0.2055]], "relaxed_in": "r²SCAN", "starting_structure": "a calculated one from the Alexandria database"}, "values": {"host_band_gap_eV": 6.25, "stable_charges": [1, 0, -1], "transition_levels": [{"charges": "+1/0", "above_valence_band_eV": 4.99, "below_conduction_band_eV": 1.26}, {"charges": "0/-1", "above_valence_band_eV": 5.43, "below_conduction_band_eV": 0.82}], "formation_energy_with_fermi_level_at_valence_band_top_eV": {"+1": -3.25, "0": 1.74, "-1": 7.17}, "formation_energy_with_fermi_level_in_mid_gap_eV": -0.12, "growth_for_these_energies": {"favours_the_defect": "most", "chemical_potentials_from_elements_at_0_K_eV": {"F": -5.19, "O": -4.54}, "in_equilibrium_with": ["the phases into which the crystal would decompose, in its place", "elemental Ta", "solid Ca₅Ta₄O₁₅ (structure by analogy)", "solid CaTa₂O₆ from the Materials Project", "solid CaF₂ from the Materials Project"]}, "unpaired_electrons": {"+1": 0, "0": 1, "-1": 0}, "capture_of_a_carrier": {"charge_before": 0, "captures": "hole", "zero_phonon_line_eV": 4.99, "relaxation_energy_eV": 1.15, "mean_phonon_energy_meV": 81, "huang_rhys_factor": 14.2, "classical_barrier_to_nonradiative_capture_eV": 3.21, "emission_peak_if_radiative_eV": 3.84, "emission_width_at_300_K_eV": 0.75}}, "ground_state": {"method": "r²SCAN", "program": "our DFT code", "energy_above_hull_meV_per_atom": 58, "magnetic_order": "none"}, "notes_on_the_results": {"notes": ["Aligned by the mean electrostatic potential, HSE06's valence-band top lies 0.72 eV below r²SCAN's, and its conduction-band bottom 0.41 eV above r²SCAN's, whose gap is 5.12 eV with the supercell's settings. These values leave out spin–orbit coupling, which narrows the ground state's gap by 0.05 eV. Unless it is said below, a deep level stays put while those edges move, so its depth changes by that edge's shift.", "At a charge of +1, it has 1 Ta at 1.99 Å and 2 Ca at 2.35 to 2.48 Å, where O had 1 Ta at 1.84 Å and 2 Ca at 2.27 to 2.35 Å. At a charge of 0, with one unpaired electron and 74% of the atoms' spin on one Ta, it has 1 Ta at 2.05 Å and 2 Ca at 2.28 to 2.42 Å, where O had 1 Ta at 1.84 Å and 2 Ca at 2.27 to 2.35 Å. At a charge of −1, it has 1 Ta at 2.06 Å and 2 Ca at 2.32 to 2.46 Å, where O had 1 Ta at 1.84 Å and 2 Ca at 2.27 to 2.35 Å.", "These energies put the crystal 49 meV per atom above its competing phases of other formulas, so it is taken as level with them, which narrows the chemical potentials' range or fixes them.", "At a charge of 0 the defect can capture a hole from the valence-band top, which frees 4.99 eV. The atoms then move, by 2.7 amu^½ Å in mass-weighted distance, and give 1.15 eV to phonons, so the emission peaks at 3.84 eV. Of that relaxation, 0.37 eV is the correction for the cell's size, mostly for the ions' polarisation beyond it. The motion and its forces are only those within the cell. By the forces that set off that motion, the phonons' mean energy is 81 meV, and so the Huang–Rhys factor is 14. That makes the band 0.72 eV wide at half its height in the cold, and 0.75 eV at 300 K. The two states' parabolas cross 3.2 eV up, which is the classical barrier to capture without light. Any error in HSE06's gap passes into these energies. Stiff modes rule the phonons' mean energy, so the Huang–Rhys factor is a lower bound. The hole is taken from its band's edge, though by this method it first traps itself in this crystal, by 0.75 eV, which would lower the zero-phonon line by as much. In our tests in GaN, this method's emission peaks were 0.15 to 0.9 eV too low.", "F₂ and O₂ are taken as no richer than at 1000 K and 1 bar, and all else is at 0 K. With the Fermi level less than 3.25 eV above the valence-band top its energy is below zero, so it would form until it had pushed the Fermi level back.", "By this method, the last electron at a charge of −1 is bound hardly more deeply, if at all, than one that traps itself in the perfect crystal, which gains 0.74 eV with its self-interaction avoided. So it may belong or pass to the host, and that charge may not be stable. Only the nearest neighbours are listed, so longer bonds may be left out. In such a compound of Ta, HSE06's gap may be too wide as well as too narrow, and the levels' depths err with it. The edges' error also passes into the formation energies of charged states, and of those with a shallow or localised carrier.", "The remaining notes are on the crystal's structure and ground state.", "The crystal lies 58 meV per atom above another structure of this formula, one built by analogy with a form of Ca₂Nb₂O₇, in space group P2_1.", "Another structure of this formula, a measured one (COD 1001177) in space group Fd-3m, lies 42 meV per atom below the crystal."], "on_the_method": {"known_error": "Twenty donors' levels were 0.15 eV from measured ones on average, but the seven deeper than 0.1 eV were 0.4 off and the worst 1.4; formation energies were 0.5 eV off for Schottky and Frenkel pairs, nearly all in halides, and a like calculation of neutral oxygen vacancies was 0.8 eV off."}}, "run_times": {"this_property": ["Our DFT code, r²SCAN single point (11 atoms, 60 k-points): 6 s on 4 vCPUs (AMD EPYC).", "Our DFT code, HSE06 single point with band energies (11 atoms, 30 k-points, bands at 7 k-points): 57 s on 16 vCPUs (AMD EPYC).", "Our DFT code, r²SCAN single point with band energies (11 atoms, 135 k-points, bands at 4 k-points): 7 s on 4 vCPUs (AMD EPYC).", "Our DFT code, r²SCAN DFPT Γ-point phonons, permittivity and Born charges with their ground state (11 atoms, 60 k-points, further k-points of its own for the field's response): 20 s on 16 vCPUs (AMD EPYC).", "pydefect, finite-size charge corrections, 13 runs: 2 to 3 s each on 4 vCPUs (AMD EPYC), summing to 32 s.", "Its runs, timed or not, include those on the perfect crystal, and any on an element, but not those behind its hull of competing phases."]}}